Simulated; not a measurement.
{"formula": "Cs2BaSrBr6", "space_group": "P2_1/c", "property": "spin–orbit splittings at the band edges", "method": {"name": "r²SCAN with spin–orbit coupling", "program": "dft", "known_error": "In our tests on 11 semiconductors with no atom heavier than tellurium, r²SCAN's split-off energies were typically 5% under the measured ones (in Carrier and Wei, arXiv:cond-mat/0403409), while its gaps are usually too narrow, and its spin splittings have had only one test against measurement (Sakano et al., arXiv:1205.3005)."}, "notes": ["The bands, and so the gap, were made self-consistent with spin–orbit coupling, with no atom moved.", "The crystal has an inversion, which with time reversal keeps every level twofold, so no band's spins are split.", "The remaining notes are on the crystal's structure and ground state.", "The gap of a halide in r²SCAN+rVV10 is typically 25 to 35% too narrow, by our tests."], "values": {"r²SCAN_gap_without_the_coupling_eV": 5.37, "r²SCAN_gap_with_the_coupling_eV": 5.23, "valence_top_at": "Γ", "conduction_bottom_at": "Γ", "valence_spin_splitting_meV": 0, "valence_spin_splitting_coefficient_α_eV_Å": 0, "conduction_spin_splitting_meV": 0, "conduction_spin_splitting_coefficient_α_eV_Å": 0}, "structure": {"cell": {"a": 8.082, "b": 8.694, "c": 14.379, "beta": 124.02}, "sites": [["Cs", "4e", 0.2776, 0.0765, 0.7505], ["Ba", "2a", 0, 0, 0], ["Sr", "2d", 0.5, 0, 0.5], ["Br", "4e", 0.1628, 0.0228, 0.2568], ["Br", "4e", 0.2404, 0.6882, 0.0471], ["Br", "4e", 0.3685, 0.2016, 0.0488]], "relaxed_in": "r²SCAN+rVV10", "starting_structure": "a calculated one from the Alexandria database"}, "ground_state": {"method": "r²SCAN+rVV10", "program": "dft", "energy_above_hull_meV_per_atom": 45, "magnetic_order": "none"}, "notes_on_the_results": {"notes": ["Without the coupling, neither edge is a threefold level that lies clear of the other bands, so no split-off energy is given."]}, "run_times": {"this_property": ["r²SCAN single point (20 atoms, 12 k-points): 19 s on 4 vCPUs (Intel Xeon).", "r²SCAN single point (20 atoms, 60 k-points): 13 s on 16 vCPUs (Intel Xeon).", "r²SCAN single point with band energies, 3 runs (20 atoms, 12 k-points): from 10 s (bands at 10 k-points) to 43 s (bands at 56 k-points) on 16 vCPUs (Intel Xeon), summing to 63 s.", "r²SCAN+SOC single point with band energies (20 atoms, 12 k-points, with a search for the band edges over many further k-points): 33 s on 16 vCPUs (Intel Xeon).", "Together these used 30 vCPU-minutes."]}}